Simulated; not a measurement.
{"title": "On HfF₄(100), Ti(NMe₂)₄ hands one NMe₂ to one Hf atom, and leaves with one of the surface's halogen atoms", "sort": "barrier of a ligand exchange", "process": "A model of a step in thermal atomic layer etching. Materials and reagents are varied systematically, so this pair needn't be a known or workable etch.", "equation": "F* + Ti(NMe₂)₄ → NMe₂* + TiF(NMe₂)₃", "notation": "A star marks what is bound to the surface. Each gas is the one written molecule, though some would condense or form dimers, as those of Al and Ga do strongly. NMe₂ is dimethylamide.", "surface": "HfF₄(100). The reacting atom is one of the top Hf atoms, chosen for its low coordination. It starts with 6 F as neighbours, of which 1 F is terminal. Only paths that hand the ligand to that atom were searched.", "series": [{"series": "On fluorides and fluorinated surfaces, Ti(NMe₂)₄ hands one NMe₂ to a metal atom, and leaves with one of the surface's halogen atoms", "what_changes": "the surface", "here": "HfF₄(100)"}, {"series": "On HfF₄(100), a reagent hands one NMe₂ to one Hf atom, and leaves with one of the surface's halogen atoms", "what_changes": "the reagent", "here": "Ti(NMe₂)₄"}, {"series": "On HfF₄(100), TiL₄ hands one L to one Hf atom, and leaves with one of the surface's halogen atoms", "what_changes": "the ligand L", "here": "NMe₂"}], "method": {"slab": "The slab was cut from the crystal, at r²SCAN+rVV10's lattice, as a stoichiometric and nonpolar one whose ending the learned potential PET-MAD chose. Both its sides were relaxed in r²SCAN+rVV10 before its lowest atoms were held. For this record DFT relaxed all but the 54 held atoms of the slab's 160 (Hf₃₂F₁₂₈), in a periodic cell of 12.51 by 12.51 Å at 104° (1.52 nm²) that is 32.5 Å high.", "dft": "Plane-wave PAW DFT, with a cutoff of 570 eV (around which the plane waves fade out), the Γ point alone, Gaussian smearing of 0.02 eV and a dipole correction. Each gas is one molecule in a box, at the same cutoff. Structures were converged on r²SCAN+rVV10's own forces, to 0.03 eV/Å unless a doubt says otherwise, by our optimiser, in which a learned potential only chooses the next point. Each energy is then a single point with a search for lower electronic states, magnetic ones included. The values in HSE06-D3(BJ), rev-vdW-DF2, RPBE and ωB97M-V are such single points on r²SCAN+rVV10's structures, and not those methods' own minima or saddles. RPBE has no dispersion term, so can put a state that dispersion binds, as it does a large adsorbed molecule, far too high.", "search": "Paths were searched with the potential PET-MAD (PET-MAD-S 1.6, learned from r²SCAN without spin), with D3(BJ) added. From 60 choices of reacting atoms it relaxed 224 poses with the bonds half made, tried to climb from 44 of them to saddles, and drove the bonds from 20 other starts, and found 8 paths, repeats included. The choices were of these sorts: Ti goes to a terminal F of the same Hf atom; Ti goes to a terminal F that isn't bonded to that Hf atom; Ti goes to a bridging F of the same Hf atom; Ti goes to a bridging F that isn't bonded to that Hf atom. One of the lowest paths was then tried in DFT. Each saddle has a negative curvature in DFT, and was followed down on both sides. A lower path, or another reaction altogether, may exist. Any barrier between the gas and the path's start wasn't searched for in DFT. Where a path's products lie above its saddle, it was ranked mostly by their energy in the potential. The potential also searched for deeper bound states, from about 30 starts in which the ligand had already passed.", "zero_point_terms": "They are harmonic, from the vibrations of 20 atoms at and around the reacting bonds, with all the others held. None is given for a value whose free molecule isn't wholly among those atoms.", "warnings": "The optimiser's points go through the program's interface for dynamics, which can warn of a trajectory's energy whenever the search jumps to an unrelated structure. A real change of electronic state at a given structure shows against its single point, and is then listed as a doubt."}, "known_errors": ["This sort missed our check against the temperatures at which chlorosilanes begin to exchange Cl for F on fluoride powders, which tests only an order. Over 14 cases, the path's highest point over the free reagent in r²SCAN+rVV10 put 16 of 22 like pairs (73%) in the measured order, where the mark was 75% and chance gives 50%. No other reagent or sort of surface was tested. Si(CH₃)₄, which doesn't react, lay above SiCl₄ on 5 of the 5 fluorides that have both values, where the mark was 5 of 6. No single step's measured barrier was found.", "A search with twice the effort and another seed led DFT to a highest saddle or a product over 0.1 eV lower in 8 of 28 repeated cases (by up to 1.19 eV), and to another sort of outcome in 3. On bare oxides alone, it found a lower one in 4 of 7. A finer k-mesh changed 14 cases' energies by 0.003 eV on average (0.4% of their mean size), and by at most 0.01.", "Molecules and crystals passed our check of the changes between like cases, against measured or tabulated enthalpies, which include the vibrations that these energies lack. r²SCAN+rVV10's mean errors, with their shares of the enthalpies' mean size, were 0.17 eV (5%) for 19 sublimations of halides, 0.10 eV (9%) for 13 gaseous dimers and adducts, 0.31 eV (33%) for 9 gas reactions that each exchange two to four F for Cl (half of it from InF₃ alone) and 0.33 eV (35%) for 4 reactions that form gaseous acetylacetonates. In the first two groups its values mostly lie above the enthalpies. On r²SCAN+rVV10's structures the four shares were 4, 8, 50 and 52% in HSE06-D3(BJ); 11, 10, 39 and 46% in rev-vdW-DF2; 43, 42, 41 and 53% in RPBE; 4, 5, 35 and 24% in ωB97M-V.", "Energies are electronic ones, extrapolated to no smearing, with no zero-point, thermal or entropy terms and no spin–orbit coupling. They hold for this slab and coverage, and the slab's size wasn't varied for this case."], "doubts": ["Some of these results are doubtful; see the notes after them."], "reacting_bonds": {"site_and_mechanism": "Ti goes to a terminal F of the same Hf atom", "bonds_to_form": ["N171–Hf30", "Ti161–F148"], "bonds_to_break": ["Ti161–N171"], "bonds_free_to_break_or_stay": ["F148–Hf30"]}, "outcome": "One saddle was found on the path. This path's largest rise is from the path's start to the products apart. Off this path, a larger rise is the leaving molecule's desorption (with any later settling of the surface), after the exchange, from the most strongly bound state that a separate search found.", "values": [{"quantity": "barrier", "definition": "The energy of the saddle less that of the path's start.", "eV": {"r²SCAN+rVV10": 0.21, "HSE06-D3(BJ)": 0.16, "rev-vdW-DF2": 0.17, "RPBE": 0.07, "ωB97M-V": 0.23}, "agreement": "The slab's 4 methods with dispersion span 0.07 eV, or 33% of r²SCAN+rVV10's value.", "zero_point_term_to_add_eV": {"r²SCAN+rVV10": -0.02}}, {"quantity": "saddle's energy from the gas", "definition": "The energy of the saddle less that of the reactants apart. It's negative where the saddle lies below the gas's level.", "eV": {"r²SCAN+rVV10": -1.85, "HSE06-D3(BJ)": -1.66, "rev-vdW-DF2": -1.38, "RPBE": 0.56, "ωB97M-V": -1.79}, "agreement": "The slab's 4 methods with dispersion agree on the sign, and span 0.47 eV, or 25% of r²SCAN+rVV10's value. RPBE, without dispersion, has the opposite sign to r²SCAN+rVV10."}, {"quantity": "reverse barrier", "definition": "The energy of the saddle less that of the path's end.", "eV": {"r²SCAN+rVV10": 0.17, "HSE06-D3(BJ)": 0.2, "rev-vdW-DF2": 0.16, "RPBE": 0.2, "ωB97M-V": 0.18}, "agreement": "The slab's 4 methods with dispersion span 0.04 eV, or 24% of r²SCAN+rVV10's value.", "zero_point_term_to_add_eV": {"r²SCAN+rVV10": 0.0}}, {"quantity": "largest rise", "definition": "Each method's own largest rise from one state to a later one, between the reactants and the products, among the path's states that it calculated. In r²SCAN+rVV10 it's from the path's start to the products apart.", "eV": {"r²SCAN+rVV10": 1.5, "HSE06-D3(BJ)": 1.34, "rev-vdW-DF2": 1.07, "RPBE": 0.56, "ωB97M-V": 1.5}, "agreement": "The slab's 4 methods with dispersion span 0.43 eV, or 29% of r²SCAN+rVV10's value."}, {"quantity": "adsorption energy", "definition": "The energy of the path's start less that of the reactants apart. It's negative where the gas binds. That state is a chemically bound adduct, with Ti161–F148 formed. Only places near the reacting sites were searched.", "eV": {"r²SCAN+rVV10": -2.05, "HSE06-D3(BJ)": -1.83, "rev-vdW-DF2": -1.55, "RPBE": 0.49, "ωB97M-V": -2.02}, "agreement": "The slab's 4 methods with dispersion agree on the sign, and span 0.50 eV, or 24% of r²SCAN+rVV10's value. RPBE, without dispersion, has the opposite sign to r²SCAN+rVV10."}, {"quantity": "reaction energy", "definition": "The energy of the products apart less that of the reactants apart. It's negative where the step releases energy. The surface after was relaxed from this path's end, and may not be in its lowest form.", "eV": {"r²SCAN+rVV10": -0.56, "HSE06-D3(BJ)": -0.52, "rev-vdW-DF2": -0.48, "RPBE": -0.27, "ωB97M-V": -0.52}, "agreement": "The slab's 4 methods with dispersion agree on the sign, and span 0.08 eV, or 14% of r²SCAN+rVV10's value. RPBE, without dispersion, has the same sign as r²SCAN+rVV10."}, {"quantity": "reaction energy before anything leaves", "definition": "The energy of the path's end less that of the reactants apart.", "eV": {"r²SCAN+rVV10": -2.01, "HSE06-D3(BJ)": -1.86, "rev-vdW-DF2": -1.54, "RPBE": 0.36, "ωB97M-V": -1.97}, "agreement": "The slab's 4 methods with dispersion agree on the sign, and span 0.47 eV, or 23% of r²SCAN+rVV10's value. RPBE, without dispersion, has the opposite sign to r²SCAN+rVV10."}, {"quantity": "desorption energy of what leaves", "definition": "The energy of the products apart less that of the path's end. It includes the surface's relaxation afterwards, and no barrier to it was searched for.", "eV": {"r²SCAN+rVV10": 1.46, "HSE06-D3(BJ)": 1.34, "rev-vdW-DF2": 1.06, "RPBE": -0.63, "ωB97M-V": 1.44}, "agreement": "The slab's 4 methods with dispersion agree on the sign, and span 0.40 eV, or 27% of r²SCAN+rVV10's value. RPBE, without dispersion, has the opposite sign to r²SCAN+rVV10."}, {"quantity": "reaction energy once the surface has settled", "definition": "The same equation's energy, with the surface after in the lowest form that a separate search found for the ligand on that atom. It was relaxed by DFT, at a cutoff of 570 eV throughout, and no path to it was calculated. This record's doubts don't cover that form.", "eV": {"r²SCAN+rVV10": -0.61, "rev-vdW-DF2": -0.53, "RPBE": -0.27, "HSE06-D3(BJ)": -0.57, "ωB97M-V": -0.56}, "agreement": "The slab's 4 methods with dispersion agree on the sign, and span 0.08 eV, or 13% of r²SCAN+rVV10's value. RPBE, without dispersion, has the same sign as r²SCAN+rVV10."}, {"quantity": "energy of the deepest bound state that a separate search found", "definition": "From the reactants apart. The potential proposed it, and DFT relaxed it. The way into it wasn't calculated. In it the exchange is done, and the molecule that is to leave is still adsorbed. It has the bonds Hf25–F148 2.04, Hf30–N171 1.97, Hf30–C173 2.85, F144–Ti161 2.28, F148–Ti161 2.09, Ti161–N162 1.89, Ti161–N180 1.88 and Ti161–N189 1.89 Å.", "eV": {"r²SCAN+rVV10": -2.68, "HSE06-D3(BJ)": -2.49, "rev-vdW-DF2": -2.15, "RPBE": -0.28, "ωB97M-V": -2.61}, "agreement": "The slab's 4 methods with dispersion agree on the sign, and span 0.53 eV, or 20% of r²SCAN+rVV10's value. RPBE, without dispersion, has the same sign as r²SCAN+rVV10."}, {"quantity": "rise from that state", "definition": "The energy of the leaving gas and the surface that this state leaves (which is lower than the surface after the step), less that state's. It is the leaving molecule's desorption (with any later settling of the surface), after the exchange, from the most strongly bound state that a separate search found. It matters only if the molecule reaches that state. The other values count from the path's own states.", "eV": {"r²SCAN+rVV10": 2.07, "HSE06-D3(BJ)": 1.92, "rev-vdW-DF2": 1.62, "RPBE": 0.01, "ωB97M-V": 2.05}, "agreement": "The slab's 4 methods with dispersion span 0.45 eV, or 22% of r²SCAN+rVV10's value."}], "rate_constants": {"about": "log₁₀ of rates in s⁻¹ over one saddle at one site, by harmonic transition-state theory. Each takes its method's energies, and r²SCAN+rVV10's quantum vibrations of the atoms that the zero-point terms cover, with those under 50 cm⁻¹ raised to that. The spread is that of the methods with dispersion. It isn't the whole error, since tunnelling, other paths, anharmonic motion and the other atoms' entropy are left out. None is given where a barrier is too low for the theory, or from a molecule that the method binds by under 3kT. They haven't been checked against measurements, and aren't rates of growth or etching.", "tables": [{"of": "From the path's start over the saddle. The molecule can desorb instead, so this doesn't rank gases by how readily they react. The products lie above this saddle, so the whole step can be far slower.", "rates": [{"celsius": 150, "log10_per_second": {"r²SCAN+rVV10": 10.7, "HSE06-D3(BJ)": 11.2, "rev-vdW-DF2": 11.1, "RPBE": null, "ωB97M-V": 10.3}, "spread_in_decades": 0.9}, {"celsius": 250, "log10_per_second": {"r²SCAN+rVV10": 11.1, "HSE06-D3(BJ)": 11.5, "rev-vdW-DF2": 11.5, "RPBE": null, "ωB97M-V": 10.9}, "spread_in_decades": 0.6}, {"celsius": 350, "log10_per_second": {"r²SCAN+rVV10": 11.4, "HSE06-D3(BJ)": 11.8, "rev-vdW-DF2": 11.7, "RPBE": null, "ωB97M-V": 11.2}, "spread_in_decades": 0.6}]}, {"of": "Backwards from the path's end over the saddle. The molecule can desorb instead, so this doesn't rank gases by how readily they react.", "rates": [{"celsius": 150, "log10_per_second": {"r²SCAN+rVV10": 10.1, "HSE06-D3(BJ)": 9.7, "rev-vdW-DF2": 10.1, "RPBE": null, "ωB97M-V": 10.0}, "spread_in_decades": 0.4}, {"celsius": 250, "log10_per_second": {"r²SCAN+rVV10": 10.5, "HSE06-D3(BJ)": 10.2, "rev-vdW-DF2": 10.5, "RPBE": null, "ωB97M-V": 10.4}, "spread_in_decades": 0.3}, {"celsius": 350, "log10_per_second": {"r²SCAN+rVV10": 10.7, "HSE06-D3(BJ)": 10.5, "rev-vdW-DF2": 10.7, "RPBE": null, "ωB97M-V": 10.6}, "spread_in_decades": 0.2}]}]}, "notes": ["The bond Ti161–F148 is already made at the path's start, so the reagent is chemically bound there, and any barrier to that bond's forming is unknown."], "states": {"about": "All of these are r²SCAN+rVV10's, unless a key names another method. An atom's number is its place in the cell, and a bonded neighbour is any atom within about 1.3 times the sum of the covalent radii, which at a saddle can be a mere contact. Energies count from the surface before the step, with any arriving gas far away. An imaginary wavenumber is from DFT's curvature along a direction that the optimiser's model gave, so its size is a lower limit. A slab's gap and edges are those of the whole thin slab at its k-points, surface states and underside included, so they aren't the material's own. Where a molecule has no bound empty level, its LUMO is a state of its box. The dipole is the whole cell's, and is positive where its positive end is on top.", "in_order": [{"state": "the surface before the step", "is": "a minimum", "lengths_Å": {"F148–Hf30": 1.87}, "bonded_neighbours_Å": {"Hf30": "F148 1.87, F128 2.01, F134 2.02, F117 2.02, F139 2.04, F109 2.11", "F148": "Hf30 1.87"}, "bader_charges_e": {"Hf30": 2.91, "F148": -0.66}, "gap_eV": {"r²SCAN+rVV10": 6.05, "HSE06-D3(BJ)": 7.61}, "band_edges_from_the_vacuum_eV": {"r²SCAN+rVV10": {"highest_filled": -10.83, "lowest_empty": -4.78}, "HSE06-D3(BJ)": {"highest_filled": -11.99, "lowest_empty": -4.38}}, "dipole_e_Å": 0.0}, {"state": "the arriving gas", "is": "a molecule of TiC₈H₂₄N₄", "lengths_Å": {"Ti161–N171": 1.91}, "bonded_neighbours_Å": {"Ti161": "N189 1.91, N162 1.91, N171 1.91, N180 1.91", "N171": "C173 1.44, C172 1.45, Ti161 1.91"}, "bader_charges_e": {"Ti161": 2.07, "N171": -1.22}, "homo_lumo_gap_eV": {"r²SCAN+rVV10": 3.47, "HSE06-D3(BJ)": 4.55}}, {"state": "the path's start", "is": "a minimum", "energy_eV": -2.05, "lengths_Å": {"N171–Hf30": 2.16, "Ti161–F148": 2.3, "Ti161–N171": 2.28, "F148–Hf30": 1.96}, "bonded_neighbours_Å": {"Hf30": "F148 1.96, F128 2.06, F117 2.07, F134 2.08, F109 2.13, F139 2.15, N171 2.16", "F148": "Hf30 1.96, Ti161 2.30", "Ti161": "N162 1.89, N189 1.90, N180 1.91, N171 2.28, F148 2.30", "N171": "C173 1.47, C172 1.48, Hf30 2.16, Ti161 2.28"}, "bader_charges_e": {"Hf30": 2.86, "F148": -0.74, "Ti161": 2.06, "N171": -1.26, "sum over the atoms from the gas": 0.3}, "gap_eV": {"r²SCAN+rVV10": 1.75, "HSE06-D3(BJ)": 2.77}, "dipole_e_Å": 1.13}, {"state": "the saddle", "is": "a saddle", "energy_eV": -1.85, "lengths_Å": {"N171–Hf30": 2.05, "Ti161–F148": 2.09, "Ti161–N171": 3.03, "F148–Hf30": 2.02}, "angles_deg": {"Ti161–N171–Hf30": 90, "F148–Hf30–N171": 82, "N171–Ti161–F148": 60, "Hf30–F148–Ti161": 126}, "imaginary_wavenumber_per_cm": 77, "bonded_neighbours_Å": {"Hf30": "F148 2.02, F117 2.07, F128 2.09, F134 2.10, F109 2.10, F139 2.20, N171 2.05", "F148": "Hf30 2.02, Ti161 2.09", "Ti161": "N162 1.86, N180 1.88, N189 1.89, F148 2.09", "N171": "C173 1.46, C172 1.46, Hf30 2.05"}, "bader_charges_e": {"Hf30": 2.83, "F148": -0.77, "Ti161": 2.05, "N171": -1.27}, "gap_eV": {"r²SCAN+rVV10": 2.12, "HSE06-D3(BJ)": 3.15}, "dipole_e_Å": 1.29}, {"state": "the path's end", "is": "a minimum", "energy_eV": -2.01, "lengths_Å": {"N171–Hf30": 2.01, "Ti161–F148": 2.01, "Ti161–N171": 3.98, "F148–Hf30": 2.07}, "bonded_neighbours_Å": {"Hf30": "N171 2.01, F148 2.07, F109 2.07, F117 2.08, F128 2.12, F134 2.12, F139 2.24", "F148": "Ti161 2.01, Hf30 2.07", "Ti161": "N162 1.85, N180 1.87, N189 1.88, F148 2.01, C163 2.58", "N171": "C173 1.45, C172 1.45, Hf30 2.01"}, "bader_charges_e": {"Hf30": 2.81, "F148": -0.77, "Ti161": 2.05, "N171": -1.25}, "gap_eV": {"r²SCAN+rVV10": 2.19, "HSE06-D3(BJ)": 3.25}, "dipole_e_Å": 1.43}, {"state": "the surface after the step", "is": "a minimum", "lengths_Å": {"N171–Hf30": 1.98}, "bonded_neighbours_Å": {"Hf30": "N171 1.98, F128 2.03, F117 2.04, F134 2.04, F139 2.08, F109 2.17", "N171": "C173 1.46, C172 1.47, Hf30 1.98"}, "bader_charges_e": {"Hf30": 2.76, "N171": -1.27}, "gap_eV": {"r²SCAN+rVV10": 2.5, "HSE06-D3(BJ)": 3.54}, "band_edges_from_the_vacuum_eV": {"r²SCAN+rVV10": {"highest_filled": -6.68, "lowest_empty": -4.18}, "HSE06-D3(BJ)": {"highest_filled": -7.32, "lowest_empty": -3.78}}, "dipole_e_Å": 0.51}, {"state": "the leaving gas", "is": "a molecule of TiC₆H₁₈N₃F", "lengths_Å": {"Ti161–F148": 1.82}, "bonded_neighbours_Å": {"F148": "Ti161 1.82", "Ti161": "F148 1.82, N189 1.89, N162 1.89, N180 1.89"}, "bader_charges_e": {"F148": -0.71, "Ti161": 2.12}, "homo_lumo_gap_eV": {"r²SCAN+rVV10": 3.77, "HSE06-D3(BJ)": 4.85}}]}, "structures": {"about": "Positions in Å of the reacting groups and the atoms that hold them, with the vacuum along +z. The minima and saddles are r²SCAN+rVV10's. The slab is periodic in its plane, so two bonded atoms may be printed a cell apart.", "the path's start": "Hf30 4.20 6.54 17.96; F109 5.42 5.92 16.32; F117 3.83 4.51 18.11; F128 5.88 7.71 18.09; F134 3.68 8.34 17.06; F139 2.77 6.05 16.44; F148 2.69 7.12 19.07; Ti161 2.91 6.30 21.21; N162 1.32 5.35 20.84; C163 0.31 5.96 19.98; C164 0.80 4.14 21.44; H165 -0.66 6.01 20.50; H166 0.17 5.36 19.08; H167 0.59 6.97 19.70; H168 -0.07 4.36 22.07; H169 1.55 3.65 22.06; H170 0.47 3.43 20.67; N171 4.83 6.12 19.99; C172 5.36 7.31 20.68; C173 5.82 5.04 20.13; H174 6.41 7.50 20.43; H175 5.33 7.14 21.77; H176 4.79 8.21 20.44; H177 6.73 5.26 19.55; H178 5.42 4.08 19.81; H179 6.13 4.95 21.17; N180 2.38 7.95 21.99; C181 1.00 8.44 22.01; C182 3.25 9.00 22.50; H183 0.30 7.65 21.76; H184 0.87 9.27 21.31; H185 0.75 8.81 23.01; H186 2.88 9.36 23.47; H187 3.28 9.86 21.83; H188 4.27 8.65 22.66; N189 3.61 5.32 22.68; C190 4.00 3.93 22.52; C191 3.80 5.77 24.04; H192 3.40 3.29 23.19; H193 5.05 3.77 22.78; H194 3.84 3.58 21.50; H195 4.85 5.68 24.35; H196 3.21 5.16 24.73; H197 3.49 6.81 24.15", "the saddle": "Hf30 4.27 6.52 17.97; F109 5.43 5.93 16.33; F117 3.91 4.48 18.09; F128 5.81 7.93 17.94; F134 3.53 8.31 17.17; F139 2.79 6.02 16.42; F148 2.67 6.91 19.15; Ti161 2.49 6.41 21.17; N162 0.92 5.45 20.99; C163 0.04 6.05 20.00; C164 0.39 4.21 21.52; H165 -0.98 6.16 20.39; H166 0.01 5.44 19.10; H167 0.39 7.05 19.74; H168 -0.60 4.38 21.96; H169 1.05 3.82 22.30; H170 0.28 3.46 20.73; N171 5.16 6.12 19.77; C172 5.47 7.27 20.60; C173 6.08 5.02 20.04; H174 6.52 7.59 20.50; H175 5.30 7.03 21.66; H176 4.85 8.14 20.34; H177 7.09 5.23 19.66; H178 5.73 4.09 19.60; H179 6.18 4.86 21.12; N180 1.97 8.07 21.92; C181 0.64 8.62 22.04; C182 2.97 9.03 22.33; H183 -0.12 7.88 21.81; H184 0.50 9.48 21.37; H185 0.47 8.98 23.07; H186 2.75 9.40 23.34; H187 3.00 9.90 21.66; H188 3.97 8.59 22.36; N189 3.38 5.47 22.54; C190 3.74 4.09 22.25; C191 3.70 5.84 23.90; H192 3.17 3.39 22.87; H193 4.80 3.90 22.44; H194 3.54 3.83 21.20; H195 4.78 5.75 24.10; H196 3.18 5.20 24.62; H197 3.40 6.87 24.09", "the path's end": "Hf30 4.36 6.50 17.97; F109 5.39 5.96 16.26; F117 3.87 4.49 18.07; F128 5.74 8.11 17.89; F134 3.41 8.29 17.33; F139 2.79 6.04 16.44; F148 2.91 6.77 19.42; Ti161 2.11 6.55 21.25; N162 0.64 5.45 21.09; C163 -0.11 6.08 20.02; C164 0.14 4.16 21.51; H165 -1.16 6.26 20.29; H166 -0.07 5.47 19.12; H167 0.31 7.07 19.79; H168 -0.89 4.25 21.87; H169 0.76 3.77 22.31; H170 0.14 3.46 20.67; N171 5.61 5.98 19.45; C172 5.84 6.89 20.55; C173 6.33 4.73 19.62; H174 6.90 7.01 20.77; H175 5.33 6.53 21.46; H176 5.44 7.89 20.33; H177 7.41 4.88 19.52; H178 6.01 4.00 18.88; H179 6.15 4.28 20.61; N180 1.60 8.25 21.83; C181 0.33 8.93 22.00; C182 2.74 9.13 22.00; H183 -0.49 8.23 21.86; H184 0.22 9.75 21.29; H185 0.25 9.35 23.01; H186 2.79 9.52 23.02; H187 2.71 9.96 21.30; H188 3.68 8.58 21.82; N189 3.22 5.76 22.54; C190 3.60 4.41 22.18; C191 3.72 6.17 23.82; H192 3.19 3.67 22.88; H193 4.69 4.30 22.17; H194 3.24 4.14 21.17; H195 4.82 6.14 23.85; H196 3.36 5.51 24.62; H197 3.40 7.19 24.06", "the deeper bound state": "Hf25 -3.53 12.58 17.85; Hf30 4.20 6.51 17.86; F109 5.40 6.04 16.12; F117 4.27 4.46 18.01; F128 6.02 7.20 18.34; F134 3.70 8.32 17.04; F139 2.70 6.03 16.51; F144 0.14 13.52 19.18; F148 -1.96 11.94 18.99; Ti161 -1.04 12.44 20.80; N162 -2.32 11.42 21.73; C163 -2.68 10.11 21.21; C164 -3.15 11.79 22.85; H165 -3.73 10.09 20.88; H166 -2.57 9.33 21.98; H167 -2.06 9.82 20.36; H168 -3.09 11.03 23.64; H169 -4.21 11.86 22.55; H170 -2.84 12.74 23.26; N171 3.54 6.97 19.66; C172 4.14 7.52 20.86; C173 2.08 6.90 19.73; H174 3.89 6.90 21.73; H175 3.76 8.53 21.04; H176 5.22 7.56 20.75; H177 1.75 6.21 20.52; H178 1.65 6.51 18.80; H179 1.66 7.89 19.90; N180 -1.21 14.13 21.59; C181 -0.23 15.04 22.13; C182 -2.53 14.74 21.46; H183 -0.53 15.40 23.12; H184 -0.11 15.92 21.48; H185 0.74 14.55 22.23; H186 -2.49 15.63 20.82; H187 -2.93 15.03 22.44; H188 -3.24 14.04 21.01; N189 0.60 11.62 21.28; C190 1.90 12.27 21.13; C191 0.75 10.34 21.94; H192 2.58 11.65 20.53; H193 2.36 12.41 22.12; H194 1.82 13.24 20.65; H195 1.16 10.47 22.95; H196 1.45 9.71 21.38; H197 -0.20 9.82 22.02"}, "notes_on_the_results": {"doubts": ["The highest saddle lies 1.0 eV above the top of the potential's best path. Either the potential is that far off here, or DFT has lost a lower route."]}, "run_times": ["search for a molecule's low forms with the learned potential OrbMol-v2, 2 runs (29 to 37 atoms): 231 to 330 s each on 8 vCPUs (AMD EPYC).", "search for the step's paths with the learned potential PET-MAD and D3(BJ) (197 atoms): 12,049 s on 16 vCPUs (AMD EPYC).", "r²SCAN+rVV10 relaxation, with the learned potential PET-MAD choosing the steps, 12 runs (160 to 197 atoms): 63 to 757 s each on 16 vCPUs (AMD EPYC, Intel Xeon 6975P-C).", "r²SCAN+rVV10 single point, with a search for lower electronic states, 15 runs (160 to 197 atoms): 189 to 1,449 s each on 16 vCPUs (AMD EPYC, AMD EPYC 9755, Intel Xeon, Intel Xeon 6975P-C, Intel Xeon Platinum 8259CL).", "r²SCAN+rVV10 relaxation of a molecule in the DFT code, with the learned potential PET-MAD choosing the steps, 3 runs (29 to 37 atoms): 53 to 104 s each on 16 vCPUs (AMD EPYC, Intel Xeon 6975P-C).", "r²SCAN+rVV10 single point of a molecule in the DFT code, with a search for lower electronic states, 5 runs (29 to 37 atoms): 55 to 141 s each on 16 vCPUs (AMD EPYC, Intel Xeon, Intel Xeon Platinum 8259CL).", "r²SCAN+rVV10 search for saddles and their ends in the DFT code, with the learned potential PET-MAD choosing the steps (197 atoms): 2,864 s on 16 vCPUs (Intel Xeon).", "rev-vdW-DF2 single point of a molecule in the DFT code, with a search for lower electronic states, 4 runs (29 to 37 atoms): 27 to 53 s each on 16 vCPUs (AMD EPYC, Intel Xeon).", "RPBE single point of a molecule in the DFT code, with a search for lower electronic states, 4 runs (29 to 37 atoms): 15 to 52 s each on 16 vCPUs (AMD EPYC, AMD EPYC 9755, Intel Xeon 6975P-C).", "HSE06-D3(BJ) single point of a molecule in the DFT code, with a search for lower electronic states, 4 runs (29 to 37 atoms): 13 to 22 s each on one H100.", "ωB97M-V single point of a molecule in the DFT code, with a search for lower electronic states, 4 runs (29 to 37 atoms): 22 to 44 s each on one H100.", "rev-vdW-DF2 single point, with a search for lower electronic states, 4 runs (160 to 197 atoms): 76 to 281 s each on 16 vCPUs (AMD EPYC, AMD EPYC 9755, Intel Xeon 6975P-C).", "RPBE single point, with a search for lower electronic states, 4 runs (160 to 197 atoms): 57 to 204 s each on 16 vCPUs (AMD EPYC, Intel Xeon 6975P-C).", "HSE06-D3(BJ) single point, with a search for lower electronic states, 2 runs (160 to 168 atoms): 29 to 32 s each on one H200.", "ωB97M-V single point, with a search for lower electronic states, 2 runs (160 to 168 atoms): 72 to 79 s each on one H200.", "rev-vdW-DF2 single points on 4 structures in the DFT code, with a search for lower electronic states (197 atoms): 455 s on 16 vCPUs (AMD EPYC).", "RPBE single points on 4 structures in the DFT code, with a search for lower electronic states (197 atoms): 654 s on 16 vCPUs (AMD EPYC 9755).", "HSE06-D3(BJ) single points on 4 structures in the DFT code, with a search for lower electronic states (197 atoms): 137 s on one H100.", "ωB97M-V single points on 4 structures in the DFT code, with a search for lower electronic states (197 atoms): 394 s on one H100.", "r²SCAN+rVV10 force constants by finite differences in the DFT code, 7 runs (29 to 197 atoms): 151 to 3,603 s each on 16 vCPUs (AMD EPYC, Intel Xeon 6975P-C).", "search for bound states with the learned potential PET-MAD and D3(BJ) (197 atoms): 785 s on 16 vCPUs (AMD EPYC).", "HSE06-D3(BJ) single point, with a search for lower electronic states, 2 runs (168 to 197 atoms): 38 to 45 s each on one H100.", "ωB97M-V single point, with a search for lower electronic states, 2 runs (168 to 197 atoms): 98 to 111 s each on one H100.", "search for low forms with the learned potential PET-MAD and D3(BJ) (168 atoms): 1,663 s on 16 vCPUs (AMD EPYC).", "r²SCAN+rVV10 relaxation of a molecule in the DFT code, with the learned potential OrbMol-v2 choosing the steps, 2 runs (29 to 37 atoms): 74 to 100 s each on 16 vCPUs (AMD EPYC)."]}